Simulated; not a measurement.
{"formula": "C11H8Br2", "space_group": "P-1", "property": "band gap", "method": {"name": "HSE06, without phonons or spin–orbit coupling, but for the values that name the coupling", "program": "dft", "known_error": ""}, "notes": ["Coordinates of k are in the reciprocal axes of the conventional cell."], "structure": {"cell": {"a": 6.816, "b": 8.274, "c": 8.528, "alpha": 91.63, "beta": 101.11, "gamma": 94.83}, "sites": [["C", "2i", 0.017, 0.146, 0.2693], ["C", "2i", 0.03, 0.2894, 0.8605], ["C", "2i", 0.0388, 0.7819, 0.8788], ["C", "2i", 0.0908, 0.2146, 0.0075], ["C", "2i", 0.1444, 0.6336, 0.1736], ["C", "2i", 0.1928, 0.0735, 0.3056], ["C", "2i", 0.207, 0.5488, 0.3226], ["C", "2i", 0.2184, 0.7052, 0.9157], ["C", "2i", 0.2709, 0.1387, 0.0487], ["C", "2i", 0.2686, 0.6333, 0.0582], ["C", "2i", 0.3206, 0.07, 0.1943], ["H", "2i", 0.0821, 0.8497, 0.6455], ["H", "2i", 0.0839, 0.5031, 0.3778], ["H", "2i", 0.2333, 0.0177, 0.4193], ["H", "2i", 0.304, 0.454, 0.3082], ["H", "2i", 0.3137, 0.7021, 0.8277], ["H", "2i", 0.3699, 0.1349, 0.9638], ["H", "2i", 0.4056, 0.5728, 0.0862], ["H", "2i", 0.4585, 0.0109, 0.2235], ["Br", "2i", 0.1982, 0.2861, 0.7063], ["Br", "2i", 0.3798, 0.6992, 0.4916]], "relaxed_in": "r²SCAN+rVV10", "starting_structure": "a measured one from the Crystallography Open Database"}, "values": {"band_gap_eV": 3.16, "gap_type": "indirect", "valence_top_at": "zone-boundary point k = (0, 0.5, −0.5)", "conduction_bottom_at": "zone-boundary point k = (0, 0.5, 0)", "least_direct_gap_eV": 3.28, "least_direct_gap_at": "zone-boundary point k = (0, 0.5, 0)", "band_gap_with_spin_orbit_eV": 3.16}, "ground_state": {"method": "r²SCAN+rVV10", "program": "dft", "energy_above_hull_meV_per_atom": 139, "band_gap_eV": 2.53, "magnetic_order": "none"}, "notes_on_the_results": {"notes": ["Spin–orbit coupling doesn't change the gap in r²SCAN on this structure, and so is taken not to change HSE06's."]}, "run_times": {"this_property": ["HSE06 single point with band energies (42 atoms, 24 k-points, bands at 4 k-points): 23 s on 32 vCPUs (AMD EPYC).", "r²SCAN single point, 2 runs (42 atoms): 8 s (24 k-points) and 13 s (90 k-points) on 16 vCPUs (AMD EPYC).", "r²SCAN single point with band energies, 2 runs (42 atoms, 24 k-points): 13 s (bands at 67 k-points) and 23 s (bands at 108 k-points) on 16 vCPUs (AMD EPYC).", "r²SCAN+SOC single point with band energies (42 atoms, 24 k-points, with a search for the band edges over many further k-points): 25 s on 16 vCPUs (AMD EPYC).", "Together these used 34 vCPU-minutes.", "Of these, the runs added for a study of the band edges with spin–orbit coupling (methods run: r²SCAN, r²SCAN+SOC) used 22 vCPU-minutes.", "A calculation may also rest on runs that weren't added for it."]}}